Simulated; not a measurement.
{"formula": "Pa2S3", "space_group": "Pnma", "property": "relaxed structure and formation energy", "method": {"name": "r²SCAN", "program": "dft", "known_error": "On compounds of Pa to Cm in our tests, with or without rVV10, it missed over 50 measured formation enthalpies by 0.07 to 0.08 eV per atom and 147 volumes by 2.2% on average. Its competing phases and elements may have used any of our builds. Put on one zero, their energies agreed within 0.13 meV per atom in nine of ten, but about one magnetic run in fifty ended in another state."}, "notes": ["A learned potential took the relaxation's first steps, and DFT finished it. No distortion of lower symmetry was looked for, except any that an order of spins or orbitals brings, so the crystal may be unstable against one.", "The values with spin–orbit coupling rest on a further run, with no atom moved and the spins started along c. All the others leave it out. With Pa to Cm we haven't tested the coupling's effect on the formation energy against measurement, and it can differ much between functionals and between programs.", "The hull is built from a list of measured and predicted phases of these elements, in the same method. Most of those were relaxed by a learned potential and then loosely by DFT, which in a few left the potential's cell as it was.", "In our tests the cohesive energies of Th to Cm missed by up to 1 eV per atom.", "The states at the Fermi level are averaged over about 0.1 eV.", "A label such as Pa1 counts that element's sites, in the structure's order.", "The formation energy is relative to tetragonal Pa and orthorhombic S₈.", "Few compounds of Pa have been made, so a missing competing phase is likelier than usual.", "A partly filled 5f shell has several states in r²SCAN, and a calculation can end in one that is up to 0.1 eV per atom above the lowest, with another gap and another ranking of the magnetic orders.", "The moments on protactinium are the spins alone, without the orbital moment, which opposes the spin and is usually as large or larger. The real moments on protactinium, and their order, may be quite different, or they may vanish.", "Protactinium has no stable isotope, so this crystal is radioactive.", "r²SCAN puts the filled 5f levels of protactinium too high and the empty ones too low, which can close a gap.", "r²SCAN can give a metal moments that are too large, or that the real one lacks, and can choose the wrong order."], "caution": "Some of these results are doubtful; see the notes after them.", "values": {"formation_energy_eV_per_atom": -1.901, "energy_above_hull_meV_per_atom": 0, "cohesive_energy_eV_per_atom": 6.22, "band_gap_eV": 0.0, "states_at_fermi_level_per_eV_per_atom": 0.52, "unenhanced_sommerfeld_coefficient_mJ_per_K2_per_mol_of_atoms": 1.23, "density_g_per_cm3": 8.59, "volume_Å3_per_atom": 21.58, "magnetic_order": "antiferromagnetic", "kind_of_order_is_decided_in_this_method": true, "net_moment_μB_per_formula_unit": 0.0, "formation_energy_with_spin_orbit_eV_per_atom": -1.906, "band_gap_with_spin_orbit_eV": 0.0, "states_at_fermi_level_with_spin_orbit_per_eV_per_atom": 0.87, "dimensions_of_bonding": 3, "is_polar": false, "nearest_neighbours_Å": {"Pa–S": 2.77}, "neighbours": {"Pa1": "7 S at 2.77 to 2.81 Å and 2 Pa at 3.79 Å", "Pa2": "8 S (7 at 2.79 to 2.92 and 1 at 3.33 Å)", "S1": "5 Pa (2 at 2.77 and 3 at 2.79 Å)", "S2": "5 Pa (4 at 2.80 to 2.85 and 1 at 3.33 Å)", "S3": "5 Pa (2 at 2.81, 2 at 2.84 and 1 at 2.92 Å)"}, "lowest_mixture_of_other_formulas": [{"formula": "Pa7S12", "space_group": "P-6", "share_of_atoms": 0.633, "formation_energy_eV_per_atom": -1.924, "structure_is_by_analogy": true}, {"formula": "Pa5S6", "space_group": "C2/m", "share_of_atoms": 0.367, "formation_energy_eV_per_atom": -1.801, "structure_is_from": "Alexandria"}], "energy_above_that_mixture_meV_per_atom": -22}, "structure": {"cell": {"a": 10.697, "b": 3.787, "c": 10.656}, "sites": [["Pa", "4c", 0.0159, 0.25, 0.1838], ["Pa", "4c", 0.1966, 0.25, 0.5094], ["S", "4c", 0.1229, 0.25, 0.9453], ["S", "4c", 0.2773, 0.25, 0.2074], ["S", "4c", 0.4493, 0.25, 0.8753]], "relaxed_in": "r²SCAN", "before_relaxation": {"source": "a guess, made by putting other elements into another crystal's structure, and relaxing or resizing it with learned potentials", "space_group": "Pnma", "cell": {"a": 10.543, "b": 3.798, "c": 10.441}, "sites": [["Pa", "4c", 0.0133, 0.25, 0.1867], ["Pa", "4c", 0.1931, 0.25, 0.5087], ["S", "4c", 0.1233, 0.25, 0.9446], ["S", "4c", 0.2752, 0.25, 0.2063], ["S", "4c", 0.4471, 0.25, 0.8733]]}}, "notes_on_the_results": {"notes": ["Through its 7 S, Pa1 shares faces with 2 Pa, edges with 8 Pa, and corners with 6 Pa. Through its 8 S, Pa2 shares faces with 4 Pa, edges with 6 Pa, and corners with 8 Pa.", "Another structure of this formula, one built by analogy with a form of Ce₂S₃, in space group Pnma too but with its atoms arranged differently, lies 9 meV per atom above the crystal.", "The relaxed crystal is itself among the listed phases, one built by analogy with a form of U₂S₃.", "Spin–orbit coupling's change in the states at the Fermi level is so large that it may come from a sharp peak in the density of states, and is then unreliable."]}, "run_times": {"relaxation_and_ground_state": ["The learned potential PET-MAD, first guess at the structure, which DFT may not use (20 atoms): 17 s on 4 vCPUs (AMD EPYC).", "r²SCAN single point, 2 runs (20 atoms): 20 s (108 k-points, light settings) and 74 s (24 k-points, spin-polarised) on 4 vCPUs (Intel Xeon).", "r²SCAN single point, 56 runs (spin-polarised): from 16 s to 1.8 min (both of those: 20 atoms, 108 k-points, light settings) on 16 vCPUs, summing to 44 min.", "r²SCAN relaxation, 4 runs (spin-polarised): from 49 s (20 atoms, 90 k-points, 7 steps) to 2.2 min (40 atoms, 54 k-points, 8 steps) on 16 vCPUs, summing to 5.5 min.", "r²SCAN single point with band energies (20 atoms, 224 k-points, bands at 129 k-points, spin-polarised): 74 s on 16 vCPUs (AMD EPYC).", "r²SCAN single point with density of states (20 atoms, 48 k-points, 384-point k-mesh for the density of states, spin-polarised): 35 s on 16 vCPUs (AMD EPYC).", "r²SCAN+SOC single point with density of states (20 atoms, 48 k-points, 384-point k-mesh for the density of states): 2.2 min on 16 vCPUs (AMD EPYC).", "Together these used 14 vCPU-hours."]}}